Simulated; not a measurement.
{"formula": "Rh3Zn2Ge", "space_group": "Cmmm", "property": "optical response and colour of a metal", "method": {"name": "r²SCAN", "program": "dft", "known_error": "In our tests on 21 metals, its reflectance near 633 nm missed the measured one by 4 percentage points in the median, but by 19 to 28 in copper, TiN and AuAl₂, and in an earlier test by 38 in VN."}, "notes": ["The spectrum is that of independent particles, without local fields or spin–orbit coupling. The free electrons' damping isn't calculated, but taken as 0.1 eV. The transitions between bands are smeared by 0.1 eV, and their lifetimes, which would smooth peaks and dips, are left out.", "A reflectance is a flat surface's at normal incidence, and the colour is that of its mirror reflection in daylight. They and ε are means over polarisations. The film is free-standing and has that mean ε, and the sunlight is AM1.5G. The sphere is far smaller than the wavelength, and a value for a range is a mean over photon energy.", "The lowest plasmon is taken as the first energy at which ε₁ rises through zero with an ε₂ under 2, or under 5 if that zero is sharp. The strongest peak of energy loss can lie far higher. Over 8 eV ε₁ often grazes zero, so the plasmon can be many eV wide, and another zero could have counted. Its energy hasn't been tested against measurement."], "values": {"unscreened_plasma_energy_of_free_electrons_eV": 4.84, "least_unscreened_plasma_energy_over_polarisations_eV": 4.7, "polarisation_of_plasmon_and_onset": "none, as they are those of the mean ε", "lowest_plasmon_eV": 19.12, "interband_onset_eV": null, "reflectance_percent": {"450 nm": 51, "550 nm": 50, "633 nm": 49, "650 nm": 49}, "permittivity_at_633_nm": {"ε1": 3.8, "ε2": 18}, "interband_ε2": {"0.5 eV": 23, "0.75 eV": 18, "1 eV": 18, "1.25 eV": 21, "1.5 eV": 21, "2 eV": 18, "3 eV": 13, "5 eV": 5.1}, "colour_CIELAB": {"L*": 76, "a*": -1, "b*": 0, "C*": 1}, "sunlight_absorbed_by_an_opaque_piece_percent": 46, "daylight_through_a_10_nm_film_percent": 24, "width_of_hyperbolic_range_eV": 0.0, "absorption_of_a_small_sphere_in_water_um2_per_um3": {"400 to 700 nm": 15, "700 to 1350 nm": 6.4}, "mean_interband_ε2_from_800_to_2500_nm": 20}, "structure": {"cell": {"a": 4.222, "b": 12.686, "c": 5.994}, "sites": [["Rh", "4k", 0, 0, 0.253], ["Rh", "8n", 0, 0.3296, 0.2609], ["Zn", "2b", 0.5, 0, 0], ["Zn", "2c", 0.5, 0, 0.5], ["Zn", "4i", 0, 0.1666, 0], ["Ge", "4j", 0, 0.1601, 0.5]], "relaxed_in": "r²SCAN", "starting_structure": "a calculated one from the Alexandria database"}, "ground_state": {"method": "r²SCAN", "program": "dft", "energy_above_hull_meV_per_atom": 18, "magnetic_order": "none"}, "notes_on_the_results": {"notes": ["The free electrons' plasma energy is 4.84 eV (4.9 along a, 4.7 along b and 4.9 along c). The mean ε₁ first rises through zero at 1.07 eV, but with an ε₂ of 21 that is too damped to count as a plasmon. The lowest zero that is sharp, or has little loss, is the plasmon at 19.12 eV.", "Up to 8 eV, the mean ε₂ of the transitions between bands has a local peak of 9.9 at 6.6 eV. It is already over 1 at 0.3 eV, the lowest energy that is looked at, so no onset is given. A clear window, in which it stays under 1 just above the plasmon, is looked for only where the plasmon lies under 5 eV.", "Between 0.5 and 5 eV, a small sphere of it in water absorbs with its most prominent peak at 4.37 eV, where its cross-section for each volume is 60 μm² per μm³ and ε is −0.69 + 6.0i for the polarisation that absorbs most. The sphere's plasmon needs ε₁ near −3.5 and a small ε₂.", "From 6.84 eV to 7.37 eV, ε₁ is negative for one polarisation and positive for another, and that is the widest of several such stretches. But to count as hyperbolic it has to be larger in size than ε₂ in both, and no such range is 0.05 eV wide. Within that stretch it comes nearest at 7.11 eV, where ε is −0.13 + 7.9i along a, −0.44 + 7.6i along b and 0.40 + 7.3i along c.", "The remaining notes are on the crystal's structure and ground state.", "The crystal lies 18 meV per atom above another structure of this formula, one built by analogy with a form of Mg₂Rh₃Ge, in space group P-3m1."]}, "run_times": {"this_property": ["r²SCAN single point with independent-particle optics (12 atoms, 420 k-points, 210-point k-mesh for the optics, 171 bands, k·p interpolation between the k-points): 4.8 min on 4 vCPUs (Intel Xeon)."]}}